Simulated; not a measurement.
{"formula": "Nb4Mn3Ru", "space_group": "Pmmm", "property": "relaxed structure and formation energy", "method": {"name": "r²SCAN", "program": "dft", "known_error": "On alloys and other crystals with few anions or none in our tests, it missed measured formation enthalpies by 0.05 eV per atom and volumes by 1.5% on average. Its competing phases and elements may have used any of our builds. Put on one zero, their energies agreed within 0.13 meV per atom in nine of ten, but about one magnetic run in fifty ended in another state."}, "notes": ["A learned potential took the relaxation's first steps, and DFT finished it. No distortion of lower symmetry was looked for, except any that an order of spins or orbitals brings, so the crystal may be unstable against one.", "The hull is built from a list of measured and predicted phases of these elements, in the same method. Most of those were relaxed by a learned potential and then loosely by DFT, which in a few left the potential's cell as it was.", "In our tests the cohesive energies of 22 transition metals missed by 0.4 eV per atom on average, and a compound carries its elements' errors in proportion.", "The states at the Fermi level are averaged over about 0.1 eV.", "A label such as Nb1 counts that element's sites, in the structure's order.", "The formation energy is relative to bcc Nb, antiferromagnetic δ-Mn (lower in r²SCAN than its usual form) and hcp Ru.", "Our list of phases has no other structure of this formula, so none was compared."], "structure": {"cell": {"a": 3.079, "b": 4.374, "c": 8.685}, "sites": [["Nb", "1a", 0, 0, 0], ["Nb", "1c", 0, 0, 0.5], ["Nb", "2r", 0, 0.5, 0.2402], ["Mn", "1f", 0.5, 0.5, 0], ["Mn", "2s", 0.5, 0, 0.2502], ["Ru", "1h", 0.5, 0.5, 0.5]], "relaxed_in": "r²SCAN", "before_relaxation": {"source": "a calculated one from the Alexandria database", "space_group": "Pmmm", "cell": {"a": 3.095, "b": 4.41, "c": 8.733}, "sites": [["Nb", "1a", 0, 0, 0], ["Nb", "1c", 0, 0, 0.5], ["Nb", "2r", 0, 0.5, 0.2398], ["Mn", "1f", 0.5, 0.5, 0], ["Mn", "2s", 0.5, 0, 0.25], ["Ru", "1h", 0.5, 0.5, 0.5]]}}, "values": {"formation_energy_eV_per_atom": -0.053, "energy_above_hull_meV_per_atom": 84, "cohesive_energy_eV_per_atom": 5.27, "band_gap_eV": 0.0, "states_at_fermi_level_per_eV_per_atom": 0.36, "unenhanced_sommerfeld_coefficient_mJ_per_K2_per_mol_of_atoms": 0.84, "density_g_per_cm3": 9.05, "volume_Å3_per_atom": 14.62, "magnetic_order": "none", "dimensions_of_bonding": 3, "is_polar": false, "nearest_neighbours_Å": {"Nb–Mn": 2.59, "Nb–Ru": 2.67}, "neighbours": {"Nb1": "8 Mn (4 at 2.66 and 4 at 2.67 Å) and 6 Nb (4 at 3.02 and 2 at 3.08 Å)", "Nb2": "4 Mn at 2.66 Å, 4 Ru at 2.67 Å and 6 Nb (2 at 3.08 and 4 at 3.14 Å)", "Nb3": "6 Mn (2 at 2.59 and 4 at 2.68 Å), 2 Ru at 2.73 Å and 6 Nb (2 at 3.02, 2 at 3.08 and 2 at 3.14 Å)", "Mn1": "8 Nb (4 at 2.59 and 4 at 2.67 Å) and 6 Mn at 3.08 Å", "Mn2": "8 Nb (4 at 2.66 and 4 at 2.68 Å), 4 Mn at 3.08 Å and 2 Ru at 3.08 Å", "Ru": "8 Nb (4 at 2.67 and 4 at 2.73 Å), 2 Ru at 3.08 Å and 4 Mn at 3.08 Å"}, "lowest_mixture_of_other_formulas": [{"formula": "Nb3Ru", "space_group": "P4/mmm", "share_of_atoms": 0.5, "formation_energy_eV_per_atom": -0.247, "structure_is_from": "OQMD"}, {"formula": "NbMn2", "space_group": "Ama2", "share_of_atoms": 0.375, "formation_energy_eV_per_atom": -0.037}, {"formula": "Mn", "share_of_atoms": 0.125}], "energy_above_that_mixture_meV_per_atom": 84}, "notes_on_the_results": {"notes": ["This is the lowest state found from 16 collinear starts. With the two compared states relaxed and with the full k-points, this state lies 105 meV per Mn below the state whose large Mn spins are parallel."]}, "run_times": {"relaxation_and_ground_state": ["The learned potential PET-OMat, first guess at the structure, which DFT may not use (8 atoms): 11 s on 4 vCPUs (AMD EPYC).", "r²SCAN single point, 11 runs (8 atoms): from 10 s (270 k-points, light settings) to 33 s (270 k-points, spin-polarised, light settings) on 4 vCPUs (AMD EPYC), summing to 3.3 min.", "r²SCAN single point, 11 runs (spin-polarised): from 13 s to 21 s (both of those: 16 atoms, 120 k-points, light settings) on 16 vCPUs (AMD EPYC), summing to 3.2 min.", "r²SCAN relaxation, 4 runs (8 atoms): from 9 s (324 k-points, 5 steps) to 29 s (288 k-points, spin-polarised, 8 steps) on 16 vCPUs (AMD EPYC), summing to 77 s.", "r²SCAN single point, 3 runs (8 atoms, spin-polarised, light settings): from 44 s to 56 s (both of those: 240 k-points) on 4 vCPUs (AMD EPYC), summing to 2.5 min.", "r²SCAN single point with band energies (8 atoms, 378 k-points, bands at 336 k-points): 10 s on 16 vCPUs (AMD EPYC).", "Together these used 99 vCPU-minutes."]}}